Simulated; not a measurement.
{"film": "amorphous Ga–Zn oxide (Ga:Zn = 1:2)", "defect": "one Cl in place of an O", "series": "Cl atoms in place of O in amorphous Ga–Zn oxide (Ga:Zn = 1:2), from site to site", "method": "Plane-wave PAW DFT in our DFT code, at the one k-point (¼, ¼, ¼) and at the film's own fixed lattice. r²SCAN found the structures, with the middle of a smooth cutoff at 330 eV in the searches and then at 540 eV. HSE06, DD-PBE0 and HISS are single points at those structures, at 510 eV. DD-PBE0 has 1/ε∞ = 0.302 of exact exchange, by the film's calculated ε∞, and HISS is a double range-separated hybrid. An even number of electrons was relaxed without spin, and then tested for a lower magnetic state in r²SCAN, but not in the hybrids. \"HSE06, relaxed\" is no single point, but has each structure converged again in HSE06. At each charge DFT relaxed starting structures about the site. Where a first round of those gave a form of the wanted sort, with an even number of electrons, a learned potential proposed more. The lowest form of that sort was taken, which needn't be the lowest in the cell. Where hops were searched, it then settled, step by step, into any lower minimum that it reaches with its charge kept, either over less than 0.2 eV or, if that minimum is no hop away, by a way no higher than its lowest hop. The film wasn't annealed about it. At +1 it's the ion Cl⁻ at the chosen O's site, or within 2.5 Å of it. At −1, r²SCAN searched for a form that traps two further electrons on metals, of which one lies within 4.2 Å of that site or of the ion. Where there is none, or the level (+1/−1) lies over the conduction edge, it's a shallow donor as far as this search shows, and any such trap is at most metastable. Its starts had the ion at or beside its site, so that form and level are for an ion that has had no time to diffuse away. Parting into a neutral vacancy and a distant ion is often lower, and is estimated apart, where both were calculated. That adds the vacancy's formation energy to that of the added ion that is its cell's lowest in r²SCAN, with no interaction or barrier. Charge 0 wasn't searched, since all three traps of one electron that we tested gave it to the band in a larger cell. A formation energy has the Fermi level at the same method's conduction edge, counts Cl from ½Cl₂ and O from ½O₂ at rest, and has Kumagai and Oba's correction for a charge's images. A level (q/q′) is the Fermi level at which those charges' lowest forms tie. Unless they say otherwise, levels are counted from the same method's conduction edge in the perfect cell, with its atoms at rest, so a positive one is in the band. The valence edge is that cell's highest filled level, and a level under it means that the holes would rather be in the band. Two charges' forms may lie at different places, and what is calculated from both then includes the energy of that move. The edges are from a 2×2×2 mesh through Γ. Electrons that spread over more than a quarter of the atoms are the band's, and give no value. Atoms' charges and spins, lengths and harmonic wavenumbers are r²SCAN's, the last with all but the defect's own atoms held. A free energy adds the ideal gases, those atoms' modes and an O₂'s spin states, less the chosen O's three modes for each O of the film that those atoms include or replace, and no other change in the film's vibrations or edges. To see whether the glass itself had relaxed, each of r²SCAN's forms was undone and relaxed, which can miss a gain. A form one hop away wasn't, and may include one. It's the end of a hop that was recorded, and others may end lower. In, Ga and Zn count as bonded to O, F or N within 2.65, 2.35 and 2.5 Å, and to Cl within 0.35 more. Two anions are bonded within 2.1 Å, or 2.3 with Cl. A metal's count of O leaves out an added O₂. Its bond to O is broken or made if it passes that length by 0.15 Å on both sides. Coordinates are in Å from the middle of the defect's anions, or from the O that has most of a lone hole, as are a form's distances to the chosen site and to other forms. The film's change leaves out any atom that is added or taken out, with its bonds.", "film's_making": "The film is modelled by 7 cubic, periodic and stoichiometric cells of 156 atoms, with no surface and no hydrogen of their own. A learned potential cooled each from a melt, at 30 K/ps from 1,900 to 700 K, at no pressure. Most compositions were cooled more slowly, but those like this one then tend to crystallise. 1 more of this film's cells was dropped for beginning to crystallise. r²SCAN relaxed the cells to zero pressure, though a cube keeps a shear stress of about 1 GPa, and aged them: it put a vacancy (neutral, and +2) or a proton at each O, or a hydride beside each metal atom, relaxed, undid that and relaxed again, and kept any form that was over 0.04 eV lower with no O–O or metal–metal bond. A wider search can still find lower ones. A sputtered or ALD film isn't made so, and its structure may differ.", "known_errors": "At 30 sites of ten such defects in three compositions, r²SCAN's search was repeated with up to twice the starts and other random shakes. Of their 55 forms, 51 kept their energy within 0.05 eV. The other four differed by 0.3 to 0.5 eV (20 to 35% of r²SCAN's mean gap), two each way, so a search can miss a lower form. The two that fell were among the five traps beside F or Cl, so the level (+1/−1) may well be too high, there by 0.15 eV. In cells four times as large, relaxed again in r²SCAN at the lower cutoff and with no new search, 55 formation energies moved by 0.13 eV, and 39 levels by 0.12 (root mean squares; both about 9% of that gap). Those of charged added O, of two holes and of two trapped electrons moved by up to 0.5. At the same structures, 16 r²SCAN levels differed in VASP by 0.04 eV, and 47 formation energies by 0.08 (root mean squares; 3 and 6% of that gap). At 15 sites this defect's formation energy at +1 was higher there, by 0.13 eV (9%) on average, for a reason that we haven't traced. From each method's conduction edge, 27 two-electron levels of added O, and of N, F or Cl in an O's place, lay on average 0.60 eV higher in r²SCAN than in the RPA with G₀W₀'s edge, and 0.42 higher in HSE06 (20 and 14% of G₀W₀'s gap). DD-PBE0's and HISS's differed from the RPA's by 2 and 4% of it (root mean squares).", "lab_check": "No energy or level of this defect in an amorphous film was compared with a measurement, so those and their trends with composition are unchecked. In crystals, the enthalpies of making ZnCl₂, GaCl₃ and InCl₃ from their metals' oxides and Cl₂, with O₂ given off, were compared with measured ones, at 298 K and with r²SCAN's harmonic modes. HSE06's were 0.06 eV off for each Cl (a root mean square; 25% of these small enthalpies), within our bar of 0.2 eV, r²SCAN's 28%, DD-PBE0's 24% and HISS's 9%. HSE06's changes between metals were off by 12% of the measured changes, within our bar of 50%. None has dispersion, which would lower these open crystals, so errors may cancel there. HSE06's gap of amorphous InGaZnO₄ is 21% under measured ones, and DD-PBE0's and HISS's are 8 to 9% over.", "cell": {"atoms": "Ga24 Zn48 O84", "side_Å": 12.45, "film's_density_g/cm³": 5.14}, "site": "cell 2, site 131 (Ga2Zn), an O that was chosen at random, apart from its cell's others", "that_O_in_the_perfect_film": {"its_metals_(and_how_many_O_each_has)": "Ga at 1.83 Å (4 O), Ga at 1.85 Å (4 O), Zn at 1.99 Å (5 O)", "Bader_charge_e": -1.33, "electron's_potential_energy_over_the_mean_at_O_eV": -0.39, "atoms_within_3.5_Å_of_it_xyz": "O 0.00 0.00 0.00; Ga 1.71 0.39 0.52; Ga -1.42 0.68 0.96; Zn -0.63 -1.55 -1.09; Zn 0.57 0.75 -2.36; O 2.17 1.24 -1.10; O -2.23 1.90 -0.07; O 1.33 -2.39 -1.19; O -0.73 1.48 2.49; O -2.47 -0.75 1.53; O -2.47 -1.06 -1.44; O 2.61 -0.90 1.35; O 2.04 2.04 1.32; O -0.83 -3.04 0.36; O -0.08 -0.96 -3.08; O -0.69 2.17 -2.66"}, "cell's_gap_eV": {"r²SCAN": 1.56, "HSE06": 2.76, "DD-PBE0": 3.97, "HISS": 3.69, "HSE06, relaxed": 2.79}, "calculated_static_permittivity_in_the_correction": 10.6, "charges": [{"charge": "+1", "starting_structures": "26", "it_is": "a chloride ion", "its_anions": [{"atom": "Cl", "its_metals_(and_how_many_O_each_has)": "Ga at 2.28 Å (3 O), Zn at 2.43 Å (4 O), Zn at 2.48 Å (3 O)", "Bader_charge_e": -0.63}], "from_the_chosen_site_Å": 0.25, "film's_change": {"furthest_move": "Ga by 1.53 Å", "move_over_0.5_Å": "1 Ga, 3 Zn and 5 O", "bonds_broken": "3 Zn–O", "bonds_made": "1 Ga–O and 3 Zn–O"}, "atoms_within_3.5_Å_xyz": "Cl 0.00 0.00 0.00; Ga -1.86 0.72 1.11; Zn -1.02 -1.85 -1.20; Zn 0.17 0.67 -2.38; O 2.34 1.42 -0.87; O 0.99 -2.55 -1.26; O 2.61 -0.79 1.42; O -1.02 1.49 2.52; Ga 2.84 0.91 0.87; O -2.58 1.94 0.04; O -2.80 -0.79 1.52; O -0.39 -1.05 -3.11; O -2.78 -1.09 -1.46; O -1.16 -3.18 0.32; O -0.98 2.26 -2.41", "its_own_atoms'_wavenumbers_cm⁻¹": [286, 214, 156], "formation_energy_eV": {"r²SCAN": 1.88, "HSE06": 2.27, "DD-PBE0": 2.76, "HISS": 2.75, "HSE06, relaxed": 2.29}, "of_which_the_images'_correction_in_r²SCAN_eV": 0.13, "to_add_for_a_free_energy_eV": {"against": "1 bar of Cl₂ and 0.2 bar of O₂"}}, {"charge": "−1", "starting_structures": "39, of which 21 shared their charge with a band, or had no bond to hold it", "it_is": "a chloride ion, with two electrons trapped near it", "its_anions": [{"atom": "Cl", "its_metals_(and_how_many_O_each_has)": "Ga at 2.26 Å (3 O), Zn at 2.39 Å (4 O), Zn at 2.79 Å (4 O)", "Bader_charge_e": -0.67}], "trapped_electrons": {"of_the_highest_filled_level": "Ga with 4 O has 20% (and gains 0.69 e), Zn with 3 O has 16% (and gains 0.36 e)", "closest_of_those_metals": "Ga–Zn at 2.51 Å, against 3.91 in the perfect film"}, "from_the_chosen_site_Å": 0.37, "film's_change": {"furthest_move": "Ga by 1.48 Å", "move_over_0.5_Å": "2 Ga, 3 Zn and 3 O", "bonds_broken": "1 Ga–O and 3 Zn–O", "bonds_made": "3 Ga–O and 3 Zn–O"}, "atoms_within_3.5_Å_xyz": "Cl 0.00 0.00 0.00; Ga -1.91 0.82 0.90; Zn -1.02 -1.59 -1.46; Zn 0.50 0.92 -2.58; O 1.02 -2.37 -1.44; Ga 2.91 0.60 0.13; O -1.08 1.60 2.32; O 2.15 1.63 -1.55; O 2.10 2.21 0.94; O -2.52 1.98 -0.28; O -1.22 -3.01 0.07; O -2.90 -0.65 1.33; Zn 0.48 2.68 1.87; O -0.27 -0.80 -3.28; Zn 2.78 -1.47 -1.30; O -2.82 -0.97 -1.71; O 2.90 -0.50 1.90", "its_own_atoms'_wavenumbers_cm⁻¹": [295, 225, 107], "trapped_electrons'_Kohn–Sham_level_from_the_conduction_edge_eV": {"r²SCAN": -0.09, "HSE06": -0.72, "DD-PBE0": -1.75, "HISS": -1.21, "HSE06, relaxed": -0.83}, "formation_energy_eV": {"r²SCAN": 3.7, "HSE06": 3.7, "DD-PBE0": 3.29, "HISS": 3.8, "HSE06, relaxed": 3.66}, "of_which_the_images'_correction_in_r²SCAN_eV": 0.08, "to_add_for_a_free_energy_eV": {"against": "1 bar of Cl₂ and 0.2 bar of O₂"}}], "between_the_charges'_forms_in_r²SCAN_Å": {"+1 and −1": 0.3}, "levels_from_the_conduction_edge_eV": {"(+1/−1)": {"r²SCAN": 0.91, "HSE06": 0.71, "DD-PBE0": 0.26, "HISS": 0.52, "HSE06, relaxed": 0.68}}, "stablest_of_these_charges_at_the_conduction_edge,_before_any_hop": {"r²SCAN": "+1", "HSE06": "+1", "DD-PBE0": "+1", "HISS": "+1", "HSE06, relaxed": "+1"}, "those_methods_agree_on_it": true, "formation_energy_of_this_site's_bare_vacancy,_before_any_settling_elsewhere,_by_charge_eV": {"+2": {"r²SCAN": 5.03, "HSE06": 5.44, "DD-PBE0": 6.57, "HISS": 6.62, "HSE06, relaxed": 5.46}, "0": {"r²SCAN": 4.0, "HSE06": 3.85, "DD-PBE0": 3.97, "HISS": 4.29, "HSE06, relaxed": 3.85}}, "energy_of_filling_it_from_½Cl₂,_with_electrons_at_the_conduction_edge_eV": {"from charge 0 to +1": {"r²SCAN": -2.13, "HSE06": -1.58, "DD-PBE0": -1.21, "HISS": -1.55, "HSE06, relaxed": -1.56}, "from charge +2 to +1": {"r²SCAN": -3.16, "HSE06": -3.17, "DD-PBE0": -3.8, "HISS": -3.87, "HSE06, relaxed": -3.17}}, "if_it_parts_into_that_vacancy_and_a_distant_ion": {"added_ions_compared_in_this_cell": 1, "formation_energy_of_the_lowest_at_−1_eV": {"r²SCAN": -1.36, "HSE06": -1.3, "DD-PBE0": -1.88, "HISS": -1.8, "HSE06, relaxed": -1.31}, "its_sum_with_the_neutral_vacancy's_eV": {"r²SCAN": 2.65, "HSE06": 2.56, "DD-PBE0": 2.09, "HISS": 2.5, "HSE06, relaxed": 2.54}, "that_sum_over_the_searched_form_at_−1_eV": {"r²SCAN": -1.06, "HSE06": -1.14, "DD-PBE0": -1.19, "HISS": -1.3, "HSE06, relaxed": -1.12}, "level_(+1/−1)_with_that_sum,_from_the_conduction_edge_eV": {"r²SCAN": 0.39, "HSE06": 0.14, "DD-PBE0": -0.33, "HISS": -0.13, "HSE06, relaxed": 0.12}}, "notes": ["At charge +1, the film doesn't go back once the defect is undone, but in r²SCAN stays 0.58 eV over where it began.", "At charge −1, in r²SCAN, the highest filled level lies over the conduction edge or within 0.3 eV of it, so in a larger cell the band may take its electrons.", "At charge −1, the film doesn't go back once the defect is undone, but in r²SCAN stays 0.07 eV over where it began.", "In r²SCAN, HSE06, DD-PBE0, HISS and relaxed HSE06 it's a shallow donor here, unless the ion can leave its site behind, and this form at −1 is at most metastable."], "note_on_the_runs": "A run of rough relaxations has up to four, with the time of all and the steps of the longest.", "run_times": ["rough r²SCAN relaxations of a search, in our DFT code, 35 runs (156 atoms): 60 to 1,998 s each on 4 vCPUs (AMD EPYC, Intel Xeon).", "relaxations with a learned potential, and not DFT (156 atoms): 6 s on one shared H100.", "r²SCAN relaxation and single point, in our DFT code, 5 runs (156 atoms): 189 to 456 s each on 8 vCPUs (AMD EPYC, Intel Xeon).", "single points in HSE06, DD-PBE0, HISS, with the search for lower states, in our DFT code, 2 runs (156 atoms): 50 to 54 s each on one H100.", "HSE06 relaxation and single point, in our DFT code, 2 runs (156 atoms): 22 to 23 s each on one H100.", "r²SCAN force constants by finite differences, in our DFT code, 3 runs (156 atoms): 167 to 369 s each on 8 vCPUs (AMD EPYC, Intel Xeon).", "the molecule Cl₂ in each method, with its modes, in our DFT code (2 atoms): 122 s on 8 vCPUs (AMD EPYC).", "the molecule O₂ in each method, in our DFT code (2 atoms): 43 s on one H200.", "single points in HSE06, DD-PBE0, HISS, with the search for lower states, in our DFT code (156 atoms): 1,598 s on 16 vCPUs (Intel Xeon).", "HSE06 relaxation and single point, in our DFT code (156 atoms): 1,850 s on 16 vCPUs (Intel Xeon).", "single points in r²SCAN, HSE06, DD-PBE0, HISS, with the search for lower states, in our DFT code (156 atoms): 100 s on one H100.", "single points in HSE06, with the search for lower states, in our DFT code (156 atoms): 37 s on one H100."]}